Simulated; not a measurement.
{"series": "OCHCHCO*, on the clean faces of conductors", "what_changes": "the face", "about": "These values are gathered from the members' own records, and the series may have further members that aren't given here. A pair of members is compared in the methods that have both. The methods disagree on it if two put it in opposite orders, each by more than any stated margin, and it's otherwise too close to tell if one is within that margin. Signs are counted likewise. A percentage is null where the mean size is within the margin. Agreement between methods doesn't show that they're right.", "quantities": [{"quantity": "the energy of OCHCHCO(g) → OCHCHCO*, in eV", "methods_and_checks": ["Plane-wave PAW DFT. rev-vdW-DF2 made the structures and vibrations, from starts that learned potentials proposed, and r²SCAN+rVV10, optB88-vdW and RPBE are single points on those structures. optB88-vdW is close kin to rev-vdW-DF2, so their agreement shows little, and RPBE has no dispersion, so it binds large fragments too weakly. A star marks what is adsorbed. Each fragment is alone in its cell on a clean face, where a film that grows is crowded and rough. Energies are electronic, with no zero-point energy unless they say so. Against 9 binding energies of H, O and small molecules on Ru, Rh and Ir, derived from measurements, the mean absolute error was 0.33 eV (29% of the mean size) in rev-vdW-DF2, 0.49 (43%) in r²SCAN+rVV10, 0.33 (29%) in optB88-vdW and 0.29 (25%) in RPBE. In rev-vdW-DF2, all of them were too strong. RPBE's error is mostly that of NH₃ and two alkanes, which it binds too weakly or not at all. In rev-vdW-DF2, 7 differences between them of over 0.2 eV (0.61 on average) were 25% off, and 100% had the right sign. So rev-vdW-DF2 missed our pass mark (0.2 eV and 25%, with differences under 50% off and 85% right in sign). Trends between faces are barely tested. No measured case had a halogen, a precursor or a large ligand, or was on Mo or a compound."], "members": [{"member": "Co(0001)", "rev-vdW-DF2": -2.09, "r²SCAN+rVV10": -2.39, "optB88-vdW": -2.01, "RPBE": -0.44}, {"member": "Rh(100)", "rev-vdW-DF2": -2.95, "r²SCAN+rVV10": -3.53, "optB88-vdW": -2.85, "RPBE": -1.3}], "agreement": {"margin": 0.05, "all methods but RPBE": {"on_each_member's_sign": {"agree": 2, "disagree": 0}, "on_each_pair's_order": {"agree": 1, "disagree": 0}}, "all methods": {"on_each_member's_sign": {"agree": 2, "disagree": 0}, "on_each_pair's_order": {"agree": 1, "disagree": 0}}, "r²SCAN+rVV10 against rev-vdW-DF2": {"on_each_member's_sign": {"agree": 2, "disagree": 0}, "on_each_pair's_order": {"agree": 1, "disagree": 0}, "mean_difference": -0.44, "mean_absolute_difference_as_percent_of_the_mean_size": 17.5, "mean_absolute_difference_in_changes_between_members_as_percent_of_their_mean_size": 32.6}, "optB88-vdW against rev-vdW-DF2": {"on_each_member's_sign": {"agree": 2, "disagree": 0}, "on_each_pair's_order": {"agree": 1, "disagree": 0}, "mean_difference": 0.09, "mean_absolute_difference_as_percent_of_the_mean_size": 3.6, "mean_absolute_difference_in_changes_between_members_as_percent_of_their_mean_size": 2.3}, "RPBE against rev-vdW-DF2": {"on_each_member's_sign": {"agree": 2, "disagree": 0}, "on_each_pair's_order": {"agree": 1, "disagree": 0}, "mean_difference": 1.65, "mean_absolute_difference_as_percent_of_the_mean_size": 65.5, "mean_absolute_difference_in_changes_between_members_as_percent_of_their_mean_size": 0.0}}}]}